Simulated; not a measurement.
{"formula": "NaBeAs", "space_group": "P6_3/mmc", "property": "Seebeck coefficient against doping and temperature", "of": {"carriers": "electrons"}, "method": {"name": "Boltzmann equation at a constant relaxation time, on HSE06's bands with spin–orbit coupling, as our own script fitted them to its levels and r²SCAN's", "program": "Our DFT code and BoltzTraP2 26.3.1", "known_error": "In our only tests with gaps over 1 eV in r²SCAN, on three oxides and TiCoSb, whose gaps reach 2.2 eV, it fell short of all 14 measured coefficients, typically by a third. Our checks add no k-points between the lines that a note describes, so a value can occasionally be off by several times what they show, above all where many bands cross near an edge, as in a supercell."}, "notes": ["Each mass is that of one parabolic band with as many electrons and the same conductivity or Seebeck coefficient.", "The values without an axis are for grains of all orientations side by side.", "While one sign of carrier conducts, the coefficient depends on how the relaxation time changes with energy, and not on its length. The second set of values has scattering in proportion to the density of states, which in doped crystals missed measurements by more, nearly always falling short, and sometimes had the wrong sign.", "Doping only moves the Fermi level in the static crystal's bands, which is crude at 10²¹ per cm³. Phonon drag and polarons are left out, and whether the crystal can be so doped or so heated isn't calculated.", "The remaining notes are on the crystal's structure and ground state.", "The gap in r²SCAN is typically 20 to 30% too narrow, by our tests."], "caution": "Some of these results are doubtful; see the notes after them.", "values": {"net_doping_per_cm3": [1e+18, 1e+19, 1e+20, 1e+21], "seebeck_coefficient_microvolt_per_K": {"300 K": [-587, -389, -201, -71], "600 K": [-687, -489, -295, -128], "900 K": [-744, -546, -349, -166]}, "seebeck_coefficient_with_scattering_by_density_of_states_microvolt_per_K": {"300 K": [-535, -338, -152, -43], "600 K": [-628, -431, -238, -86], "900 K": [-690, -492, -297, -130]}, "seebeck_coefficient_by_axis_microvolt_per_K": {"a": {"300 K": [-591, -394, -206, -69], "600 K": [-689, -491, -296, -124], "900 K": [-742, -544, -347, -162]}, "c": {"300 K": [null, null, null, -77], "600 K": [null, null, null, -136], "900 K": [-747, -549, -354, -174]}}, "conductivity_over_relaxation_time_1e18_per_ohm_m_s": {"300 K": [0.055, 0.55, 5.4, 49], "600 K": [0.051, 0.51, 5.1, 48], "900 K": [0.049, 0.49, 4.9, 47]}, "conductivity_over_relaxation_time_by_axis_1e18_per_ohm_m_s": {"a": {"300 K": [0.055, 0.55, 5.4, 52], "600 K": [0.053, 0.53, 5.2, 50], "900 K": [0.05, 0.5, 5.0, 48]}, "c": {"300 K": [null, null, null, 42], "600 K": [null, null, null, 44], "900 K": [0.046, 0.46, 4.6, 45]}}, "undoped_seebeck_coefficient_microvolt_per_K": {"900 K": null}, "undoped_seebeck_coefficient_with_scattering_by_density_of_states_microvolt_per_K": {"900 K": 631}, "undoped_seebeck_coefficient_by_axis_microvolt_per_K": {"a": {"900 K": 202}, "c": {"900 K": null}}, "undoped_conductivity_over_relaxation_time_1e18_per_ohm_m_s": {"900 K": 0.00012}, "undoped_conductivity_over_relaxation_time_by_axis_1e18_per_ohm_m_s": {"a": {"900 K": 0.00015}, "c": {"900 K": 6e-05}}, "undoped_carriers_of_each_sign_per_cm3": {"900 K": 1200000000000000.0}, "fermi_level_above_the_conduction_band_bottom_eV": {"300 K": [-0.11, -0.05, 0.02, 0.16], "600 K": [-0.28, -0.16, -0.04, 0.14], "900 K": [-0.47, -0.29, -0.11, 0.11]}, "conductivity_mass_in_electron_masses": {"300 K": [0.51, 0.51, 0.52, 0.58], "600 K": [0.55, 0.55, 0.56, 0.59], "900 K": [0.58, 0.58, 0.58, 0.6]}, "seebeck_mass_in_electron_masses": {"300 K": [2.1, 2.1, 2.1, 2.4], "600 K": [2.2, 2.2, 2.3, 2.4], "900 K": [2.3, 2.3, 2.3, 2.4]}, "highest_power_factor_over_relaxation_time_1e10_W_per_m_K2_s": {"300 K": 25, "600 K": 78, "900 K": 130}, "doping_at_that_power_factor_per_cm3": {"300 K": 4e+20, "600 K": 1e+21, "900 K": 1e+21}, "seebeck_coefficient_at_that_power_factor_microvolt_per_K": {"300 K": -113, "600 K": -128, "900 K": -166}, "gap_of_these_bands_eV": 1.88}, "structure": {"cell": {"a": 3.814, "c": 8.888}, "sites": [["Na", "2a", 0, 0, 0], ["Be", "2c", "1/3", "2/3", 0.25], ["As", "2d", "1/3", "2/3", 0.75]], "relaxed_in": "r²SCAN", "starting_structure": "a measured one from the Crystallography Open Database"}, "ground_state": {"method": "r²SCAN", "program": "our DFT code", "energy_above_hull_meV_per_atom": 0, "magnetic_order": "none"}, "notes_on_the_results": {"notes": ["The bands are r²SCAN's, corrected by a fit to HSE06's own levels at 53 k-points. Near the edges the fit misses a point that is left out of it by about 1 meV, on average.", "The bands have a gap of 1.88 eV, against a gap of 1.57 eV in r²SCAN with spin–orbit coupling.", "Within 0.3 eV of their bottom, the conduction bands have minima at a point near k = (0.5, 0, 0.27) (6 valleys), at Γ (one valley, 0.19 eV higher) and at H (2 valleys, 0.23 eV higher). Here k is in the reciprocal axes of the conventional cell. Valleys with a barrier of under 15 meV between them count as one. Where two bands cross, the interpolation can make the crossing look like a valley.", "The sums count the calculated bands' states within 1.2 eV of the band edges, with BoltzTraP2's limit on the Fermi function's argument (fd._FD_XMAX) set to 60. For the second set, our script finds the mean squared velocity at each energy in bins of 0.005 meV, on up to eight randomly shifted k-meshes.", "BoltzTraP2 interpolated the bands from 546 k-points that symmetry leaves distinct, and misses further points near the edges by about 1 meV. The crystal's lattice planes lie up to 8.9 Å apart, so each k-point near a band edge was put on a line of 20 across the zone, at right angles to those planes. As a check, the sums were repeated with lines of half as many, and with a Fourier series that is smoother from one line to the next, each time with other random shifts. That changes the given tables of Seebeck coefficients and conductivities by 5% or less, with a coefficient's size taken as at least 86 μV/K and at most 500. Any that it changes by over 5%, or doesn't give, is null, as is an axis's coefficient wherever its conductivity is. So is any mass or power factor that rests on one, or itself changes by over 10%, or whose best doping isn't settled.", "The undoped values hang on the gap, and the coefficient above all on the assumption that electrons and holes have the same relaxation time. At 900 K they hold only for a perfect crystal, since a real one's defects can outnumber so few carriers. At 300 and 600 K so few carriers cross the gap that they aren't given.", "The highest power factor is sought among the dopings of 10¹⁷ to 10²¹ per cm³ that give the coefficient the carriers' own sign, and leave the Fermi level within 0.5 eV of the gap. At 600 and 900 K it is still rising at one of those limits.", "The remaining notes are on the crystal's structure and ground state.", "An estimate puts this formula's other structure higher. It rests on a stored DFT result in VASP's r²SCAN, shifted by a fit to the scale of our DFT code's r²SCAN. Only the shift depends on a structure that a learned potential relaxed."]}, "run_times": {"this_property": ["Our DFT code, r²SCAN+SOC single point with band energies, 3 runs (6 atoms, 108 k-points): from 9 s (bands at 4 k-points) to 16 s (bands at 42 k-points) on 4 vCPUs (Intel Xeon), summing to 35 s.", "Our DFT code, r²SCAN+SOC single point with band energies, 2 runs (6 atoms, 108 k-points): 14 s (bands at 126 k-points) and 15 s (bands at 117 k-points) on 16 vCPUs (Intel Xeon).", "Gaussian-process model of a hybrid's correction to the bands, 3 runs: 2 s each on 4 vCPUs (AMD EPYC), summing to 6 s.", "Our DFT code, HSE06+SOC single point with band energies, 2 runs (6 atoms, 75 k-points, light settings): 62 s (bands at 19 k-points) and 97 s (bands at 24 k-points) on 16 vCPUs (Intel Xeon).", "Our DFT code, r²SCAN+SOC single point with band energies, 2 runs (6 atoms, 108 k-points): 24 s (bands at 152 k-points) and 24 s (bands at 151 k-points) on 16 vCPUs (Intel Xeon).", "BoltzTraP2, band interpolation and Boltzmann transport, 3 runs (6 atoms, 6 bands): from 19 s to 21 s (both of those: 546 irreducible k-points) on 4 vCPUs (AMD EPYC), summing to 60 s.", "BoltzTraP2, band interpolation and search for valleys (6 atoms, 6 bands, 249 irreducible k-points): 6 s on 4 vCPUs (AMD EPYC).", "Together these used 70 vCPU-minutes."]}}